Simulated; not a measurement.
{"formula": "CoRuP", "space_group": "Pnma", "property": "magnetic moments under pressure", "method": {"name": "r²SCAN, from cells of slightly less and more volume with the shape and atoms relaxed, at 0 K", "program": "dft", "known_error": "In our tests of r²SCAN on three strongly magnetic metals, the net moment's fall with pressure was within 12% of the measured one in two of them, but three times too small in YFe₂, and in 29 crystals whose d ln m/d ln V was 1 or more, another meta-GGA found no magnetic order in half, and typically differed by a factor of two in the rest."}, "notes": ["The remaining notes are on the crystal's structure and ground state.", "r²SCAN can give a metal moments that are too large, or that the real one lacks, and can choose the wrong order."], "structure": {"cell": {"a": 5.715, "b": 3.673, "c": 6.63}, "sites": [["Co", "4c", 0.1384, 0.25, 0.0662], ["Ru", "4c", 0.0268, 0.25, 0.6653], ["P", "4c", 0.26, 0.25, 0.3799]], "relaxed_in": "r²SCAN", "starting_structure": "a guess, made by putting other elements into another crystal's structure, and relaxing or resizing it with learned potentials"}, "values": {"log_moment_slope_with_log_volume": 1.32, "hydrostatic_bulk_modulus_GPa": 253}, "ground_state": {"method": "r²SCAN", "program": "dft", "energy_above_hull_meV_per_atom": 0, "magnetic_order": "ferromagnetic"}, "notes_on_the_results": {"notes": ["With 2% less and more volume (steps of 0.02 in ln V), and the shape and atoms relaxed, in the same magnetic order, the pressure changes by +5.34 and −4.80 GPa, which is a bulk modulus of 253 GPa. Each 1% of volume changes a by 0.35%, b by 0.36% and c by 0.29%.", "The integral of the spin density's size, which is 0.64 μB per atom, changes by −2.51% when squeezed and by +2.76% when stretched, so d ln m/d ln V is 1.32. The net moment changes by −0.035 and +0.039 μB per formula unit."]}, "run_times": {"this_property": ["r²SCAN relaxation in a fixed cell, 6 runs (12 atoms, 660 k-points, spin-polarised): from 14 s to 39 s (both of those: 2 steps) on 16 vCPUs, summing to 2.5 min."]}}